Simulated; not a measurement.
{"formula": "Ti2Ag", "space_group": "I4/mmm", "property": "dilute substitutional solute", "of": {"solute": "Ta"}, "method": {"name": "r²SCAN supercell, relaxed in a fixed cell and corrected for its strain", "program": "dft", "known_error": "In pure non-magnetic metals, plain r²SCAN missed 22 measured heats of solution by 0.13 eV on average and up to 0.5, 32 changes of volume by 0.6 Å³ and up to 3.8, with transition metals' the worst, and 18 bindings with a vacancy by 0.07 eV and up to 0.2, and all three heats at saturation were 0.3 to 0.7 eV too high; no compound was checked."}, "notes": ["One atom of Ta took the place of one of Ti or Ag in a supercell of 48 atoms that repeats every 9.6 Å, and the atoms were relaxed in the fixed cell. Each of two unlike sites was calculated."], "values": {"replaces": "Ti", "heat_of_solution_from_its_element_eV": 0.52, "chemical_potential_of_the_replaced_atom_for_that_heat_from_its_element_eV": -0.03, "heat_of_solution_at_saturation_eV": 0.52, "change_of_volume_Å3_per_solute_atom": 0.9}, "structure": {"cell": {"a": 2.936, "c": 11.887}, "sites": [["Ti", "4e", 0, 0, 0.3284], ["Ag", "2a", 0, 0, 0]], "relaxed_in": "r²SCAN", "starting_structure": "a calculated one from the Materials Project"}, "ground_state": {"method": "r²SCAN", "program": "dft", "energy_above_hull_meV_per_atom": 0, "magnetic_order": "none"}, "notes_on_the_results": {"notes": ["Its heat of solution on Ti is 0.52 eV, counted from bcc Ta (space group Im-3m). That is for the growth of the host that favours the solute most, with a chemical potential, counted from the element at 0 K, of −0.03 eV for Ti, in equilibrium with solid Ti₄Ag₃ (structure by analogy). The heat would be 1.01 eV on Ag, in the growth that favours each. So those differences needn't be site preferences. The Ta prefers the site of Ti to that of Ag by 0.54 eV where the host is grown poorest in Ti, and the site of Ti to that of Ag by 0.46 eV where it is poorest in Ag. None of the compounds of Ta that were calculated would form first in that growth, so the heat at saturation is the same. The higher the heat at saturation, the less dissolves.", "With the Ta on Ti, relaxing moves the nearest atoms: 8 Ti by 0.01 Å outwards on average; 4 Ag by 0.02 Å outwards. The Ta ends 0.02 Å off the site, and as nearest neighbours has 8 Ti at 2.80 to 2.93 Å and 4 Ag at 2.95 Å. By the cell's stress and the host's bulk modulus, each atom of Ta would swell the crystal by 0.9 Å³, or 5% of a mean atom's volume. The Ta has next to no moment.", "On Ag the Ta would change the volume by +1.0 Å³, has a moment of 0.23 μB, and has 8 Ti at 2.86 Å and 4 Ag at 2.99 Å.", "No site between the atoms was calculated. Each cell was relaxed again after the Ta had been pushed 0.3 Å off its place, so that no symmetry could hold it. That gained no more than 0.02 eV. A lower form may still have been missed. Zero-point motion and the entropy of vibrations are left out."]}, "run_times": {"this_property": ["Choice of a supercell: 4 s on 16 vCPUs (AMD EPYC).", "r²SCAN single point, 7 runs: from 16 s (3 atoms, 2,880 k-points) to 4.9 min (48 atoms, 180 k-points, spin-polarised) on 16 vCPUs (AMD EPYC), summing to 12 min.", "r²SCAN relaxation in a fixed cell, 7 runs (48 atoms, 3×3×3 k-mesh): from 36 s (4 steps) to 4.5 min (spin-polarised, 6 steps) on 16 vCPUs (AMD EPYC), summing to 9.9 min.", "Together these used 5.9 vCPU-hours.", "Its runs, timed or not, include those on the perfect crystal, but not any shared ones behind its elements' energies and its competing phases."]}}